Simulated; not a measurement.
{"formula": "MgCuAgAu", "space_group": "P4/nmm", "property": "electric field gradients and quadrupole couplings", "method": {"name": "r²SCAN", "program": "dft", "known_error": "These runs use's own PAW data, which differ from the ground state's."}, "notes": ["The gradients are for atoms at rest. Vzz is the tensor's principal value of largest size. A coupling is the size of eQVzz/h, for the isotope's tabulated quadrupole moment Q (Stone, IAEA, INDC(NDS)-0833, 2021).", "Spin–orbit coupling is left out, which can move the gradients at and beside Au. In our tests it moved some heavy elements' by next to nothing, and Bi's in Bi₂Se₃ by over half."], "caution": "Some of these results are doubtful; see the notes after them.", "structure": {"origin_choice": 2, "cell": {"a": 3.994, "c": 7.965}, "sites": [["Mg", "2c", 0.25, 0.25, 0.235], ["Cu", "2a", 0.75, 0.25, 0], ["Ag", "2b", 0.75, 0.25, 0.5], ["Au", "2c", 0.25, 0.25, 0.7767]], "relaxed_in": "r²SCAN", "starting_structure": "a calculated one from the Alexandria database"}, "values": {"sites": {"Mg": {"Vzz_1e21_V_per_m2": 0.45, "asymmetry": 0.0, "isotope": "25Mg", "quadrupole_coupling_size_MHz": 2.19, "highest_NQR_line_MHz": 0.656}, "Cu": {"Vzz_1e21_V_per_m2": 0.55, "asymmetry": 0.0, "isotope": "63Cu", "quadrupole_coupling_size_MHz": 2.92, "highest_NQR_line_MHz": 1.46}, "Ag": {"Vzz_1e21_V_per_m2": 1.49, "asymmetry": 0.0}, "Au": {"Vzz_1e21_V_per_m2": -10.2, "asymmetry": 0.0, "Vzz_axis": "along c", "isotope": "197Au", "quadrupole_coupling_size_MHz": 135, "highest_NQR_line_MHz": 67.5}}}, "ground_state": {"method": "r²SCAN", "program": "dft", "energy_above_hull_meV_per_atom": 66, "magnetic_order": "none"}, "notes_on_the_results": {"notes": ["By Löwdin's projections in the DFT code, Au's d orbitals hold 9.80 electrons, and dxy + dx²−y² − (dxz + dyz)/2 − dz² is +0.01, with z along the axis of Vzz. These counts move charge from anions to cations, so they compare only between sites with like neighbours, and to about 0.03 electron. A positive imbalance makes Vzz more positive, but uneven p orbitals, which aren't counted, often outweigh it.", "The gradient at Au is less sure than the known error says. Those of linear gold(I) were 11 to 38% too small, and those of square-planar gold(III) up to 1.9 mm/s off, most of all where the measured one is near zero.", "At Mg, Cu and Ag, a coarser mesh of k-points may change the gradient by up to a quarter, or by 0.04 × 10²¹ V/m² where it is small."]}, "run_times": {"this_property": ["r²SCAN single point with electric field gradients (8 atoms, 3,150 k-points): 2.2 min on 4 vCPUs (Intel Xeon).", "r²SCAN single point with electric field gradients on a coarser k-mesh as a check (8 atoms, 1,440 k-points): 79 s on 4 vCPUs (Intel Xeon).", "r²SCAN single point (8 atoms, 648 k-points): 30 s on 4 vCPUs (Intel Xeon).", "Together these used 16 vCPU-minutes."]}}